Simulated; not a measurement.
{"formula": "CsIO3", "space_group": "R3m", "property": "piezoelectric response", "method": {"name": "r²SCAN, from the Berry phases and stresses of strained cells, the Born charges and the vibrations at Γ, at 0 K", "program": "dft", "known_error": "In our tests of r²SCAN on three crystals like wurtzite, d₃₃ was 2 to 20% from the measured one, and a soft crystal's coefficients, or those whose electrons' and atoms' parts largely cancel, can be much further off."}, "notes": ["The coefficients are the independent ones of one domain, in Voigt's notation, with x along a and y in the plane of a and b. e is for a held strain, and d for a free crystal. Both change sign in the inverted crystal.", "The values leave out spin–orbit coupling.", "The remaining notes are on the crystal's structure and ground state.", "The gap in r²SCAN is typically 20 to 30% too narrow, by our tests.", "With spin–orbit coupling a gap in r²SCAN is usually too narrow, so it needn't be nearer the real one than the gap without."], "caution": "Some of these results are doubtful; see the notes after them.", "structure": {"cell": {"a": 6.632, "c": 8.122}, "sites": [["Cs", "3a", 0, 0, 0], ["I", "3a", 0, 0, 0.4823], ["O", "9b", 0.1399, 0.8601, 0.3787]], "relaxed_in": "r²SCAN", "starting_structure": "a calculated one from the Open Quantum Materials Database"}, "values": {"largest_longitudinal_e_C_per_m2": 0.72, "largest_longitudinal_d_pC_per_N": 24.3, "largest_shear_d_pC_per_N": 44.0, "size_of_hydrostatic_d_pC_per_N": 19.8, "largest_longitudinal_g_mV_m_per_N": 332, "largest_thickness_coupling_k2_percent": 20.7, "largest_shear_thickness_coupling_k2_percent": 22.7, "largest_clamped_film_e31f_C_per_m2": 0.39, "largest_harvesting_figure_GPa": 2.0, "e_C_per_m2": {"e15": -0.47, "e22": 0.16, "e31": -0.34, "e33": -0.6}, "d_pC_per_N": {"d15": -39.2, "d22": 10.0, "d31": -2.8, "d33": -14.2}, "elastic_constants_GPa": {"C11": 46.2, "C12": 15.0, "C13": 12.3, "C33": 37.3, "C44": 14.0, "C14": -3.8}}, "ground_state": {"method": "r²SCAN", "program": "dft", "energy_above_hull_meV_per_atom": 0, "magnetic_order": "none"}, "notes_on_the_results": {"notes": ["The longitudinal e is largest in size along (x, y, z) = (0.00, −0.70, 0.71), at −0.72 C/m². Of that, +0.05 comes from the electrons with the atoms held, and −0.77 from the atoms' shifts, to which the vibration at 740 cm⁻¹ (87% O and 13% I, by kinetic energy) gives −0.47.", "A plate's most nearly longitudinal thickness vibration has a coupling k² of up to 20.7%, with the plate's normal along (x, y, z) = (0.00, −0.66, 0.75). Along it, the static permittivity with the cell held is 6.1, and the stiffness against stretching is 37 GPa. A shear thickness vibration's k² is up to 22.7%, with the normal along (x, y, z) = (0.00, 1.00, 0.08). Its motion is along (x, y, z) = (0.00, −0.17, 0.99), with an e of 0.48 C/m² in size and a stiffness at zero field of 13.1 GPa. The static permittivity along that normal is 6.8.", "In a film that its substrate holds in the plane, the transverse coefficient e₃₁,f, which is the charge on its faces for a stretch in the plane, is up to 0.39 C/m² in size, with the film's normal along (x, y, z) = (0.00, −1.00, 0.03). With that normal, e₃₁,f is +0.39 C/m² for a stretch along (x, y, z) = (1.00, 0.00, 0.00), against +0.10 for one across that. Of the +0.39, −0.21 comes from the electrons with the atoms held, and +0.60 from the atoms' shifts, to which the vibration at 740 cm⁻¹ (87% O and 13% I, by kinetic energy) gives +0.76. The harvesting figure e₃₁,f²/ε is up to 2.0 GPa, with the normal along (x, y, z) = (0.00, −1.00, 0.03), where the film's relative permittivity is 8.8.", "In size, the largest longitudinal d is 24.3 pC/N, along (x, y, z) = (0.00, −0.82, 0.58). The largest voltage coefficient g of a plate with electrodes on its faces, which is d over the free crystal's permittivity, both along its normal, is 332 mV m/N, along (x, y, z) = (0.00, −0.74, 0.67). The largest shear coefficient of any cut is 44.0 pC/N in size, with the field along a, and the shear in a plane that contains the field. The hydrostatic coefficient, which is the polarisation that an equal pressure on all sides gives, is 19.8 pC/N in size. For a field along the polar axis, in whichever sense gives the larger result, the least of the three principal strain coefficients is 2.8 pC/N, so the crystal swells in every direction.", "Without the outer atoms of its molecular groups or complex anions, the crystal is within 0.2 Å of having an inversion centre. So the effect rests on the orientation that those have here."]}, "run_times": {"this_property": ["r²SCAN DFPT Γ-point phonons, permittivity and Born charges with their ground state (5 atoms, 108 k-points, further k-points of its own for the field's response): 24 s on 4 vCPUs (AMD EPYC).", "r²SCAN single point with Berry-phase polarisation, 5 runs (5 atoms, 6×6×6 k-mesh): 8 to 12 s each on 4 vCPUs (AMD EPYC), summing to 53 s.", "Together these used 5.1 vCPU-minutes."]}}